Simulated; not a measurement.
{"formula": "Ti6Fe5Ru", "space_group": "Immm", "property": "Bader charges", "method": {"name": "r²SCAN, with Bader's analysis of the density", "program": "our DFT code", "known_error": "In our tests on over 100 crystals, our DFT code's and VASP's mean charges of an element differed by 0.01 e in the median, and by about 0.3 e at most, in perchlorates, where our DFT code's match a calculation with all the electrons."}, "notes": ["Sites are numbered by element in the order of the structure's list, and are given only where an element's atoms differ by 0.05 e or more.", "A Bader charge is not an oxidation state: in a salt it's usually smaller, and in an alloy it also counts how the atoms share the space.", "Our own script averages the atoms' charges, and gives any maximum of the density on a bond between two like atoms of a non-metal or metalloid to those atoms.", "Electrons between the atoms, as in an electride, count as an atom's unless the density has a maximum there.", "The remaining notes are on the crystal's structure and ground state.", "r²SCAN puts the magnetic metals Cr, Fe and Co too low in energy beside many of their compounds, so one that has been made can seem unstable, most of all where that element is among its competing phases."], "values": {"mean_charges_e": {"Ti": 1.33, "Fe": -1.25, "Ru": -1.74}, "charges_of_unlike_sites_e": {"Fe1": -1.2, "Fe2": -1.33, "Fe3": -1.2}, "mean_basin_volumes_Å3": {"Ti": 9.4, "Fe": 16.0, "Ru": 19.9}}, "structure": {"cell": {"a": 4.19, "b": 5.926, "c": 12.565}, "sites": [["Ti", "4g", 0, 0.2448, 0], ["Ti", "8l", 0, 0.2525, 0.3312], ["Fe", "2b", 0, 0.5, 0.5], ["Fe", "4i", 0, 0, 0.1666], ["Fe", "4j", 0.5, 0, 0.3321], ["Ru", "2c", 0.5, 0.5, 0]], "relaxed_in": "r²SCAN", "starting_structure": "a calculated one from the Alexandria database"}, "ground_state": {"method": "r²SCAN", "program": "our DFT code", "energy_above_hull_meV_per_atom": 11, "magnetic_order": "none"}, "run_times": {"this_property": ["Our DFT code, r²SCAN single point with Bader charges (12 atoms, 560 k-points): 53 s on 4 vCPUs (AMD EPYC)."]}}